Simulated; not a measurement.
{"formula": "BaLa2ZnS5", "space_group": "I4/mcm", "property": "point defect", "of": {"defect": "La vacancy"}, "method": {"name": "HSE06 supercell at one k-point, with the atoms held where r²SCAN left them after a search in PBEsol, and corrected for its size", "program": "VASP 6.6.1, with our DFT code for the band gap and the permittivities, and pydefect 0.10.1 for the correction", "known_error": "This sort of defect wasn't checked systematically, but donors' levels deeper than 0.1 eV were 0.3 eV from measured ones on average, and anion vacancies' 0.5 eV."}, "notes": ["Charges from +3 to −3 were calculated, in a supercell of 72 atoms whose images lie 11.3 Å apart. There, at one mean-value k-point, away from Γ, VASP relaxed 48 defect structures with PBEsol, and then, with r²SCAN, the best at each charge that the defect held. A relaxation stops, often at its first step in the second functional, once it is predicted to gain under 4 meV more in the first or 8 meV in the second, and that gain is counted. One that runs out of steps may have up to 50 meV left. The size correction (after Kumagai and Oba) uses a static permittivity of 20 to 22 by axis.", "VASP then ran HSE06 on six of the defect's structures and on the perfect cell, with the atoms held. Those are the states that were stable in r²SCAN or might become so, and the hybrid hasn't tested any other charge. The valence-band top is the perfect cell's highest level, moved by r²SCAN's step from its k-point to the true top, and the gap of 2.3 eV is HSE06's by our DFT code.", "At a charge of −1 or above, the vacancy's holes can bond the anions around it in many ways. So further starting structures brought those anions together, or moved one towards the empty site. The most promising new structures, if any, were also relaxed in r²SCAN, and count where it finds them clearly lower. A still lower one isn't ruled out. Much of the conduction-band bottom lies on La, whose 4f levels r²SCAN misplaces, so the defect's levels are less sure than usual.", "Only the nearest neighbours are listed, so longer bonds may be left out.", "The remaining notes are on the crystal's structure and ground state.", "The gap in r²SCAN is typically 20 to 30% too narrow, by our tests."], "values": {"host_band_gap_eV": 2.33, "stable_charges": [1, -1, -3], "transition_levels": [{"charges": "+1/-1", "above_valence_band_eV": 0.86, "below_conduction_band_eV": 1.47}, {"charges": "-1/-3", "above_valence_band_eV": 0.91, "below_conduction_band_eV": 1.42}]}, "structure": {"cell": {"a": 8.009, "c": 13.671}, "sites": [["Ba", "4a", 0, 0, 0.25], ["La", "8h", 0.1632, 0.6632, 0], ["Zn", "4b", 0, 0.5, 0.25], ["S", "4c", 0, 0, 0], ["S", "16l", 0.1495, 0.6495, 0.3633]], "relaxed_in": "r²SCAN", "starting_structure": "a measured one from the Crystallography Open Database"}, "ground_state": {"method": "r²SCAN", "program": "our DFT code", "energy_above_hull_meV_per_atom": 0, "magnetic_order": "none"}, "notes_on_the_results": {"notes": ["As the Fermi level rises through the gap, the defect's charge goes from +1 to −1, then −3. (+1/−1) lies 0.86 eV above the valence-band top and 1.47 eV below the conduction-band bottom. It takes more than one electron at once (negative U), and there the charge 0 lies 0.46 eV higher. (−1/−3) lies 0.91 eV above the valence-band top and 1.42 eV below the conduction-band bottom. It takes more than one electron at once (negative U), and there the charge −2 lies 0.38 eV higher.", "Counting from the valence-band top, the study from r²SCAN's energies, in the same gap, has (+1/−3) unsettled at 0.82 eV.", "At a charge of −3, its 8 nearest S (at first 2.83 to 3.13 Å away) move by up to 0.2 Å outwards. At a charge of −1, one S atom nearby moves 1.0 Å, and then has 1 S at 2.10 Å, while one other S atom moves 0.5 Å. At a charge of +1, one S atom nearby moves 2.0 Å towards the site, and then has 2 S at 2.09 Å."]}, "run_times": {"this_property": ["Our DFT code, r²SCAN single point (18 atoms, 3×3×3 k-mesh): 11 s on 4 vCPUs (AMD EPYC).", "Our DFT code, HSE06 single point with band energies (18 atoms, 3×3×3 k-mesh, bands at 1 k-point): 1.8 min on 16 vCPUs (AMD EPYC).", "Our DFT code, r²SCAN single point with band energies (18 atoms, 75 k-points, bands at 4 k-points): 19 s on 4 vCPUs (AMD EPYC).", "Our DFT code, r²SCAN DFPT Γ-point phonons, permittivity and Born charges with their ground state (18 atoms, 32 k-points, further k-points of its own for the field's response): 43 s on 16 vCPUs (AMD EPYC).", "pydefect, finite-size charge corrections, 69 runs: 1 to 11 s each on 4 vCPUs, summing to 3.7 min.", "Its runs, timed or not, include those on the perfect crystal, and the semilocal search for the defect's structures."]}}